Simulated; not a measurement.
{"material": "amorphous SiO₂/largely crystalline HfO₂ with an oxide layer of 75% Ge and 25% Th", "family": "dipole layers between amorphous silica and largely crystalline hafnia", "design": {"dopant": "Ge", "codopant": "Th", "share": 25}, "added_cations_1e14_per_cm2": {"Ge": 5.44, "Th": 1.81}, "method": "Learned potentials made this structure. NEP89 quenched the two films, and PET-MAD relaxed them, and then, with every mass set to 25 u, melted the middle of the stack at 5000 K, held it at 3200 K for 4.5 ps, cooled it to 1400 K in 9 ps and then to 100 K, and relaxed it. r²SCAN at 500 eV (PAW, Γ point, dipole correction) then relaxed it for up to 12 steps, towards 0.12 eV/Å. Atoms tagged 0 stayed where the potentials put them, and those tagged 2 moved as one body. The undoped stacks' and crystalline oxides' values were calculated beforehand in the DFT code, with the same PAW files. A threshold shift is the vacuum step of a blank, which is the same stack with a layer of HfO₂, less this stack's.", "check_against_measurements": "This method missed its check: for six elements, differences between mean shifts were 0.32 V off, where 0.25 was allowed and predicting no change gives 0.44. That supports a large change's direction, and not its size. The other quantities are unchecked. No measured shift was compared for Ge. No measured shift was compared for Th.", "limits": "There is no silicon channel, gate metal or fixed charge, and the layer was put at the interface by hand. The potentials have no explicit long-range electrostatics. PET-MAD's energies favour large dipoles more than r²SCAN's do, so it probably exaggerates differences between layers. The slab's free faces can set its gap. The melt's height is fixed by an assumed volume for each oxide, which the added thickness mostly repeats.", "note": "This is one small glass. Its step scatters from glass to glass by 0.6 to 1.2 V, depending on the layer, so only the mean of many is a prediction. A state's shares are as the DFT code divides it among the atoms, and another division would give other shares.", "zero_of_the_shifts": "The blank only adds HfO₂ to HfO₂, which should shift nothing, yet its vacuum step lies 0.26 ± 0.05 V from that of the stack with no layer, for an unknown cause. So the zero of these shifts is unsure by about that much, and those from the blank were mostly more negative than the measured ones. This layer's mean shift is negative from the blank and positive from the stack with no layer, so the calculation doesn't show which way it moves a threshold.", "threshold_shift_of_all_cells_V": {"mean": -0.106, "standard_error": 0.07, "cells": 124, "mean_from_the_stack_with_no_layer": 0.166}, "r2SCAN": {"vacuum_step_hafnia_less_silica_eV": -0.352, "slab_gap_eV": 3.831, "highest_filled_state_shares": {"O": 0.95, "Si": 0.0, "Hf": 0.04, "Th": 0.0, "Ge": 0.0}, "lowest_empty_state_shares": {"O": 0.61, "Si": 0.07, "Hf": 0.09, "Th": 0.01, "Ge": 0.22}, "threshold_shift_V": -1.236, "largest_force_left_eV_per_angstrom": 0.068, "dopants": {"Ge": {"effective_coordination_number": 4.13, "oxygen_bond_angstrom": 1.773, "share_of_its_oxygens_on_Si": 0.33, "share_of_its_oxygens_on_Hf": 0.52}, "Th": {"effective_coordination_number": 6.54, "oxygen_bond_angstrom": 2.354, "share_of_its_oxygens_on_Si": 0.0, "share_of_its_oxygens_on_Hf": 1.0}}, "Si_O_Si_bridges": 42, "oxygens_on_one_Si": 11, "O_O_bonds": 0}, "structure_from_the_learned_potentials": {"cell_angstrom": [10.5, 10.5, 29.0], "elements": "O Si O O Si O O O O O O O Si Si O O Si Si O O Si O O O O O O Si Si O Si Si O Si Si Si O Si O O O Si Si O O O O O Si Si O O Si Si O O O O O O Si O O O O Si O O O O Si O O O O Hf O O Hf O O O O O O O Hf O O O O O O Hf O O O O Hf O O O Hf Hf O O Hf Hf O O O O O O O O Hf O Hf O Hf Hf O Hf O Hf O Hf O Hf Hf O Hf O O Hf O Hf Hf O O Hf O Hf O O O Th O O Ge O Ge Ge O O O O Th O Ge O O O O O Ge Ge", "tags": "111010100010011100000100100111111011000101011111000100100001010010110010122222112211112221212122112212111122211111121222122221212111212122211211111111111111111111111111", "positions_angstrom": [[2.281, 6.746, 12.834], [2.187, 0.128, 12.174], [5.287, 1.573, 9.746], [10.174, 3.996, 5.086], [4.001, 3.643, 15.082], [6.128, 1.006, 5.564], [1.963, 5.347, 9.878], [4.032, 7.667, 8.188], [0.287, 7.834, 7.402], [8.171, 8.088, 7.752], [3.451, 0.904, 11.494], [9.475, 1.37, 5.477], [5.433, 10.312, 6.458], [3.272, 5.053, 9.172], [9.793, 8.76, 9.776], [8.854, 10.4, 11.729], [9.619, 8.668, 8.152], [2.504, 10.096, 6.72], [2.319, 4.42, 5.465], [2.261, 8.677, 5.918], [0.765, 8.012, 5.858], [7.092, 7.048, 9.866], [1.303, 0.606, 6.347], [10.314, 9.224, 5.247], [7.934, 3.535, 14.799], [5.412, 8.695, 6.141], [7.575, 3.194, 5.388], [3.059, 7.82, 11.906], [4.803, 0.405, 10.751], [3.874, 4.724, 12.016], [7.674, 6.459, 11.263], [7.549, 0.791, 11.415], [10.183, 3.932, 9.648], [4.936, 7.294, 6.883], [4.97, 5.683, 11.337], [2.561, 5.139, 12.883], [6.409, 2.52, 7.69], [6.594, 1.3, 8.752], [6.242, 6.45, 7.33], [4.733, 5.383, 9.739], [8.523, 5.543, 8.31], [10.089, 9.452, 11.231], [10.264, 0.127, 6.131], [7.801, 1.185, 9.812], [9.283, 3.732, 12.385], [0.981, 10.285, 11.125], [6.522, 5.356, 11.679], [9.236, 6.029, 11.102], [9.132, 2.937, 5.795], [0.816, 5.0, 5.718], [6.099, 10.469, 7.941], [2.494, 8.021, 10.373], [6.217, 2.586, 6.065], [9.75, 4.507, 8.184], [2.873, 9.221, 12.708], [9.269, 3.171, 7.399], [0.504, 5.069, 7.316], [4.152, 6.164, 6.007], [0.719, 6.55, 5.154], [4.508, 9.524, 9.981], [3.755, 4.588, 6.237], [4.577, 7.218, 11.735], [2.544, 9.824, 8.312], [3.454, 4.271, 7.801], [1.523, 1.005, 13.325], [7.463, 6.754, 8.323], [2.999, 4.76, 14.392], [6.132, 0.006, 11.618], [3.888, 0.28, 6.317], [4.923, 3.544, 5.739], [3.352, 8.748, 9.205], [9.679, 10.195, 7.594], [9.259, 7.646, 20.265], [2.828, 2.398, 21.894], [0.102, 2.39, 22.088], [4.232, 7.64, 22.384], [2.86, 0.642, 23.845], [8.112, 0.642, 23.845], [7.847, 2.258, 19.671], [8.702, 8.653, 14.85], [0.096, 5.887, 22.093], [8.106, 4.141, 23.86], [5.11, 3.227, 13.914], [6.296, 9.493, 18.14], [9.592, 5.655, 18.509], [0.932, 2.695, 18.241], [9.479, 4.137, 22.384], [2.856, 4.139, 23.854], [0.422, 0.635, 23.903], [9.384, 6.032, 14.149], [2.82, 5.884, 21.897], [6.601, 0.644, 20.072], [8.07, 5.885, 21.898], [7.957, 5.905, 19.85], [8.079, 2.401, 21.898], [0.103, 9.385, 22.085], [4.011, 0.513, 20.297], [1.496, 7.566, 20.258], [1.57, 2.39, 23.476], [8.109, 7.638, 23.849], [9.092, 8.816, 18.011], [5.668, 7.645, 23.914], [5.084, 3.951, 18.345], [7.8, 9.464, 19.61], [3.812, 2.29, 18.367], [6.735, 1.257, 15.161], [4.232, 4.141, 22.383], [6.821, 2.393, 23.481], [5.349, 9.389, 22.092], [3.92, 4.147, 20.151], [7.34, 7.05, 16.787], [9.27, 3.911, 20.31], [1.398, 4.493, 19.746], [8.222, 0.68, 18.034], [7.648, 7.579, 12.434], [0.418, 7.638, 23.909], [2.42, 2.553, 19.775], [5.672, 0.641, 23.906], [9.484, 7.636, 22.381], [5.665, 4.141, 23.913], [5.623, 7.629, 17.678], [4.238, 0.643, 22.38], [2.857, 7.638, 23.851], [6.816, 5.89, 23.484], [5.353, 2.394, 22.091], [5.1, 0.595, 18.643], [5.346, 5.893, 22.098], [0.203, 7.401, 18.734], [2.827, 9.388, 21.896], [2.956, 6.097, 19.72], [8.015, 1.976, 16.52], [4.371, 7.809, 16.151], [1.569, 9.385, 23.476], [1.21, 9.128, 18.313], [8.079, 9.388, 21.897], [2.628, 9.359, 19.845], [0.415, 4.137, 23.91], [9.489, 0.637, 22.379], [6.819, 9.39, 23.478], [6.347, 2.284, 18.014], [9.229, 0.644, 20.215], [1.565, 5.885, 23.48], [8.945, 3.119, 18.014], [1.203, 1.785, 15.07], [1.218, 4.456, 12.282], [3.013, 2.43, 15.465], [1.539, 0.046, 16.141], [2.361, 8.424, 16.361], [4.687, 5.969, 18.434], [6.785, 4.277, 19.532], [9.059, 7.632, 13.467], [9.788, 1.346, 15.943], [10.298, 4.602, 11.24], [6.673, 2.487, 13.937], [10.291, 8.369, 12.45], [0.256, 3.59, 14.887], [0.019, 7.408, 16.524], [4.018, 7.77, 20.26], [0.053, 0.534, 18.04], [6.844, 7.488, 19.532], [10.351, 4.031, 18.85], [7.337, 2.078, 12.383], [3.729, 9.574, 18.101], [4.802, 4.162, 16.376], [1.558, 0.703, 19.823], [2.059, 6.662, 17.96], [8.831, 7.902, 16.438], [9.425, 4.259, 14.049]]}, "structure_after_r2SCAN": {"cell_angstrom": [10.5, 10.5, 29.0], "elements": "O Si O O Si O O O O O O O Si Si O O Si Si O O Si O O O O O O Si Si O Si Si O Si Si Si O Si O O O Si Si O O O O O Si Si O O Si Si O O O O O O Si O O O O Si O O O O Si O O O O Hf O O Hf O O O O O O O Hf O O O O O O Hf O O O O Hf O O O Hf Hf O O Hf Hf O O O O O O O O Hf O Hf O Hf Hf O Hf O Hf O Hf O Hf Hf O Hf O O Hf O Hf Hf O O Hf O Hf O O O Th O O Ge O Ge Ge O O O O Th O Ge O O O O O Ge Ge", "tags": "111010100010011100000100100111111011000101011111000100100001010010110010122222112211112221212122112212111122211111121222122221212111212122211211111111111111111111111111", "positions_angstrom": [[2.378, 6.672, 12.842], [2.24, 0.063, 12.171], [5.301, 1.565, 9.756], [10.174, 3.996, 5.086], [4.172, 3.527, 15.009], [6.128, 1.006, 5.564], [1.988, 5.348, 9.881], [4.032, 7.667, 8.188], [0.287, 7.834, 7.402], [8.171, 8.088, 7.752], [3.506, 0.868, 11.531], [9.475, 1.37, 5.477], [5.433, 10.312, 6.458], [3.298, 5.02, 9.192], [9.835, 8.716, 9.761], [8.922, 10.341, 11.686], [9.619, 8.668, 8.152], [2.504, 10.096, 6.72], [2.319, 4.42, 5.465], [2.261, 8.677, 5.918], [0.765, 8.012, 5.858], [7.125, 7.038, 9.876], [1.303, 0.606, 6.347], [10.314, 9.224, 5.247], [8.091, 3.402, 14.788], [5.412, 8.695, 6.141], [7.575, 3.194, 5.388], [3.117, 7.754, 11.895], [4.848, 0.384, 10.763], [3.938, 4.662, 11.975], [7.73, 6.416, 11.256], [7.623, 0.739, 11.376], [10.213, 3.922, 9.63], [4.936, 7.294, 6.883], [5.035, 5.635, 11.321], [2.649, 5.06, 12.887], [6.409, 2.52, 7.69], [6.594, 1.3, 8.752], [6.242, 6.45, 7.33], [4.772, 5.355, 9.718], [8.523, 5.543, 8.31], [10.161, 9.397, 11.21], [10.264, 0.127, 6.131], [7.826, 1.15, 9.772], [9.389, 3.656, 12.37], [1.058, 10.225, 11.094], [6.585, 5.305, 11.648], [9.29, 5.982, 11.094], [9.132, 2.937, 5.795], [0.816, 5.0, 5.718], [6.099, 10.469, 7.941], [2.533, 7.979, 10.373], [6.217, 2.586, 6.065], [9.75, 4.507, 8.184], [2.931, 9.155, 12.698], [9.269, 3.171, 7.399], [0.504, 5.069, 7.316], [4.152, 6.164, 6.007], [0.719, 6.55, 5.154], [4.518, 9.519, 9.977], [3.755, 4.588, 6.237], [4.638, 7.169, 11.715], [2.544, 9.824, 8.312], [3.454, 4.271, 7.801], [1.545, 0.9, 13.323], [7.463, 6.754, 8.323], [3.148, 4.674, 14.375], [6.196, -0.03, 11.584], [3.888, 0.28, 6.317], [4.923, 3.544, 5.739], [3.358, 8.745, 9.207], [9.679, 10.195, 7.594], [9.528, 7.342, 20.174], [3.075, 2.145, 21.8], [0.349, 2.137, 21.994], [4.479, 7.386, 22.29], [3.107, 0.388, 23.75], [8.359, 0.388, 23.751], [8.062, 2.005, 19.616], [8.887, 8.511, 14.849], [0.343, 5.633, 21.999], [8.353, 3.887, 23.765], [5.281, 3.186, 13.822], [6.459, 9.187, 18.089], [9.855, 5.374, 18.36], [1.198, 2.453, 18.081], [9.726, 3.884, 22.29], [3.103, 3.885, 23.76], [0.668, 0.382, 23.809], [9.532, 5.926, 14.104], [3.066, 5.631, 21.802], [6.82, 0.388, 19.979], [8.316, 5.631, 21.804], [8.241, 5.632, 19.757], [8.326, 2.147, 21.804], [0.35, 9.131, 21.991], [4.234, 0.278, 20.207], [1.742, 7.311, 20.171], [1.817, 2.136, 23.382], [8.356, 7.384, 23.755], [9.311, 8.528, 17.949], [5.914, 7.391, 23.82], [5.32, 3.698, 18.278], [7.991, 9.196, 19.52], [4.044, 2.05, 18.275], [6.852, 1.117, 15.055], [4.479, 3.888, 22.289], [7.068, 2.139, 23.387], [5.596, 9.136, 21.998], [4.166, 3.891, 20.066], [7.638, 6.727, 16.69], [9.533, 3.679, 20.215], [1.652, 4.24, 19.624], [8.387, 0.35, 17.903], [7.727, 7.511, 12.449], [0.664, 7.385, 23.814], [2.662, 2.306, 19.686], [5.919, 0.388, 23.812], [9.731, 7.382, 22.287], [5.912, 3.887, 23.818], [5.924, 7.306, 17.576], [4.485, 0.389, 22.286], [3.104, 7.384, 23.757], [7.063, 5.636, 23.39], [5.6, 2.14, 21.997], [5.308, 0.342, 18.551], [5.592, 5.639, 22.003], [0.462, 7.138, 18.642], [3.074, 9.135, 21.801], [3.218, 5.865, 19.625], [8.165, 1.698, 16.46], [4.654, 7.628, 16.112], [1.816, 9.132, 23.382], [1.4, 8.902, 18.246], [8.326, 9.135, 21.802], [2.838, 9.134, 19.762], [0.662, 3.883, 23.816], [9.736, 0.384, 22.284], [7.066, 9.136, 23.384], [6.569, 2.033, 17.929], [9.443, 0.393, 20.106], [1.812, 5.631, 23.386], [9.19, 2.774, 17.98], [1.356, 1.653, 15.094], [1.302, 4.412, 12.266], [3.209, 2.283, 15.317], [1.742, -0.086, 16.117], [2.619, 8.274, 16.311], [4.954, 5.702, 18.369], [7.036, 4.016, 19.451], [9.173, 7.523, 13.432], [9.957, 1.154, 15.876], [10.369, 4.565, 11.234], [6.82, 2.412, 13.904], [10.38, 8.299, 12.407], [0.418, 3.48, 14.87], [0.294, 7.197, 16.42], [4.263, 7.548, 20.142], [0.23, 0.308, 17.986], [7.111, 7.2, 19.439], [10.603, 3.764, 18.736], [7.451, 2.026, 12.333], [3.872, 9.44, 17.994], [4.999, 3.975, 16.311], [1.762, 0.482, 19.747], [2.354, 6.478, 17.868], [9.099, 7.643, 16.37], [9.575, 4.142, 14.047]]}, "run_times": ["melt and quench of 2 cells with the learned potential PET-MAD, 64 runs (168 atoms): 2,076 to 5,942 s each on 4 vCPUs (AMD EPYC, Intel Xeon).", "r²SCAN relaxation, 127 runs (168 atoms): 163 to 1,431 s each on 16 vCPUs (AMD EPYC, Intel Xeon).", "HSE06 single point, 4 runs (168 atoms): 518 to 877 s each on 16 vCPUs (AMD EPYC, Intel Xeon)."]}